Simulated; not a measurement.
{"formula": "La2Au2Sb", "space_group": "P4/mbm", "property": "Mössbauer parameters", "of": {"nucleus": "197Au"}, "method": {"name": "r²SCAN+rVV10", "program": "dft", "known_error": "Those of linear gold(I) were 11 to 38% too small, and those of square-planar gold(III) up to 1.9 mm/s off, most of all where the measured one is near zero."}, "notes": ["Spin–orbit coupling is left out, which can move the gradients at and beside Au and Sb. In our tests it moved some heavy elements' by next to nothing, and Bi's in Bi₂Se₃ by over half.", "The line was fitted to shifts from −1.47 to +2.45 mm/s, so one outside that range may be further off."], "values": {"sites": {"Au": {"isomer_shift_mm_per_s": null, "quadrupole_splitting_mm_per_s": 1.44, "Vzz_1e21_V_per_m2": 12.4, "asymmetry": 0.76, "Vzz_axis": "along c"}}}, "structure": {"cell": {"a": 7.947, "c": 4.184}, "sites": [["La", "4g", 0.1762, 0.6762, 0], ["Au", "4h", 0.3762, 0.8762, 0.5], ["Sb", "2b", 0, 0, 0.5]], "relaxed_in": "r²SCAN+rVV10", "starting_structure": "a calculated one from the Alexandria database"}, "ground_state": {"method": "r²SCAN+rVV10", "program": "dft", "energy_above_hull_meV_per_atom": 129, "magnetic_order": "none"}, "notes_on_the_results": {"notes": ["The parameters are for atoms at rest. Velocities are for the γ ray of 77.3 keV. The splitting has the sign of eQVzz, for the ground level's tabulated quadrupole moment Q of +547 mb (Stone, IAEA, INDC(NDS)-0833, 2021).", "At Au the isomer shift comes out as +6.62 mm/s.", "By Löwdin's projections in the DFT code, Au's d orbitals hold 9.58 electrons, and dxy + dx²−y² − (dxz + dyz)/2 − dz² is +0.02, with z along the axis of Vzz. These counts move charge from anions to cations, so they compare only between sites with like neighbours, and to about 0.03 electron. A positive imbalance makes Vzz more positive, but uneven p orbitals, which aren't counted, often outweigh it.", "The isomer shift is against a source in Pt, from the density at the nucleus by a straight line that is fitted to the measured shifts of 12 sites. It misses those by nearly a fifth of their range, so the shift isn't given as a value."]}, "run_times": {"this_property": ["r²SCAN+rVV10 single point with electric field gradients (10 atoms, 1,536 k-points): 89 s on 4 vCPUs (Intel Xeon).", "r²SCAN+rVV10 single point with electric field gradients on a coarser k-mesh as a check (10 atoms, 704 k-points): 40 s on 4 vCPUs (Intel Xeon).", "r²SCAN+rVV10 single point (10 atoms, 350 k-points): 60 s on 4 vCPUs (Intel Xeon).", "Together these used 13 vCPU-minutes."]}}